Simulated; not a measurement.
{"formula": "BiOBr", "space_group": "P4/nmm", "property": "the optical frequencies, with the atoms that move in each", "method": {"name": "lattice dynamics at Γ, starting from the crystal as relaxed in LAK", "program": "VASP 6.6.1", "run_in": "LAK", "as_run": ["VASP calculated the vibrations at Γ from displacements in LAK, for the relaxed crystal."], "in_general": "The harmonic frequencies at the zone centre of the primitive cell are calculated in the ground state's own method and magnetic order, for a metal or an insulator. They leave out the longitudinal shift, anharmonicity and the rest of the zone, so they can't show that a crystal is stable. Against 15 or more crystals' measurements, r²SCAN's and HSE06's highest frequency was typically 2 or 3% off, more if soft. Our DFT code gives the force constants, or VASP the forces on displaced atoms, from which our own scripts take them. The scripts impose the crystal's symmetry and the acoustic sum rule, and find the modes."}, "notes": ["VASP calculated the vibrations at Γ from displacements in LAK, for the relaxed crystal."], "values": {"lowest_optical_vibration_at_Γ_in_cm⁻¹": 43, "highest_vibration_at_Γ_without_the_longitudinal_shift_in_cm⁻¹": 463}, "structure": {"origin_choice": 2, "cell": {"a": 3.987, "c": 8.526}, "sites": [["Bi", "2c", 0.25, 0.25, 0.1472], ["O", "2a", 0.75, 0.25, 0], ["Br", "2c", 0.25, 0.25, 0.6625]], "relaxed_in": "LAK", "starting_structure": "a measured one from the Crystallography Open Database"}, "notes_on_the_results": {"notes": ["Optical vibrations at Γ in cm⁻¹, each with the element that has the largest share of its kinetic energy: 43 (×2, 69% Br), 55 (×2, 90% Bi), 77 (×2, 90% Br), 101 (73% Br), 108 (84% Br), 162 (84% Bi), 241 (×2, 94% O), 370 (100% O), 410 (×2, 100% O), 463 (94% O). In a polar crystal these are the transverse frequencies.", "Each element's frequency in cm⁻¹, if one of its atoms moved in every primitive cell, all in step, with the other atoms held, as a root mean square over sites and directions: Bi 89, O 362 and Br 84. That leaves out the forces between an atom and its own copies, the nearest 4.0 Å away, so an atom that moved alone could be far faster. The root mean square of all the frequencies at Γ, with the three acoustic ones as zero, is 220 cm⁻¹."]}, "run_times": {"this_calculation": ["VASP, LAK forces in one displaced cell for Γ phonons, 12 runs (6 atoms, 100 k-points): 42 s to 1.8 min each on 16 vCPUs (AMD EPYC), summing to 13 min."]}}